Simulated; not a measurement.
{"formula": "Ge4SeS3", "space_group": "Pm", "property": "surface energy and band edges", "of": {"face": "(1 0 -1)", "terminations": ["Ge, with Ge at 0.48 Å and Se at 0.83 Å beneath it as cut", "Ge, with Ge at 0.33 Å and S at 0.79 Å beneath it as cut"]}, "method": {"name": "r²SCAN+rVV10 on a slab", "program": "dft"}, "notes": ["The cut breaks no bond between nearest neighbours.", "The slab's two sides differ, so its energy and stress are their means, and any pair of numbers is in the order of the terminations.", "The slab is bare and stoichiometric. A learned potential (PET-OMat) chose its cut."], "caution": "Some of these results are doubtful; see the notes after them.", "structure": {"cell": {"a": 4.626, "b": 3.655, "c": 10.96, "beta": 90.07}, "sites": [["Ge", "1a", 0, 0, 0], ["Ge", "1a", 0.4955, 0, 0.3824], ["Ge", "1b", -0.0785, 0.5, 0.4843], ["Ge", "1b", 0.4126, 0.5, 0.8984], ["Se", "1a", 0.7201, 0, 0.8028], ["S", "1a", 0.2169, 0, 0.5641], ["S", "1b", 0.1998, 0.5, 0.3031], ["S", "1b", 0.6994, 0.5, 0.0768]], "relaxed_in": "r²SCAN+rVV10", "starting_structure": "a calculated one from the Open Quantum Materials Database", "slab": {"atoms": 40, "thickness_A": 21.3, "surface_cell": {"a": 3.65, "b": 11.89, "gamma": 90.0}}}, "values": {"mean_surface_energy_J_per_m2": null, "ionisation_energy_eV": null, "electron_affinity_eV": null}, "ground_state": {"method": "r²SCAN+rVV10", "program": "dft", "energy_above_hull_meV_per_atom": 74, "magnetic_order": "none"}, "notes_on_the_results": {"notes": ["As cut, the slab has an electric field inside, from a polar cut or from charge that passes between its sides, and it wasn't relaxed. Another termination of this face needn't have one. Such a field tilts a slab's levels, and makes its energy depend on its thickness. So its figures are unreliable, and none is given as a value.", "The remaining notes are on the crystal's structure and ground state.", "The crystal's relaxation moved far from the starting structure.", "At its size, the gap in r²SCAN+rVV10 is typically 20 to 40% too narrow, by our tests, and can be under half the real one."], "on_the_method": {"known_error": "None applies, since it gives no value."}}, "run_times": {"this_property": ["The learned potential PET-OMat, first guess at the structure, which DFT may not use (8 atoms): 12 s on 4 vCPUs (AMD EPYC).", "The learned potential PET-OMat, screening and relaxations of candidate slabs, 5 runs (at most 128 atoms): from 57 s (1 face) to 2.9 min (13 faces) on 16 vCPUs, summing to 8.4 min.", "r²SCAN+rVV10 single point, 15 runs (cell with vacuum): from 11 s (16 atoms, 56 k-points) to 57 s (48 atoms, 16 k-points) on 16 vCPUs, summing to 8.6 min.", "r²SCAN+rVV10 single point, 10 runs: from 8 s (8 atoms, 20 k-points, cell with vacuum) to 43 s (32 atoms, 5 k-points, cell with vacuum) on 4 vCPUs (AMD EPYC), summing to 3.6 min.", "r²SCAN+rVV10 relaxation in a fixed cell, 8 runs (cell with vacuum): from 7 s (8 atoms, 35 k-points, 4 steps) to 1.7 min (48 atoms, 14 k-points, 6 steps) on 16 vCPUs (AMD EPYC), summing to 5.8 min.", "r²SCAN+rVV10 single point with band energies, 4 runs (cell with vacuum): from 18 s (16 atoms, 56 k-points, bands at 33 k-points) to 1.7 min (48 atoms, 16 k-points, bands at 21 k-points) on 16 vCPUs (AMD EPYC), summing to 4.0 min.", "r²SCAN+rVV10 single point with band energies, 2 runs (8 atoms, bands at 1 k-point): 15 s (96 k-points) and 16 s (120 k-points) on 4 vCPUs (AMD EPYC).", "HSE06 single point with band energies (8 atoms, 96 k-points, bands at 7 k-points): 34 s on 16 vCPUs (AMD EPYC).", "HSE06 single point, 4 runs (cell with vacuum): from 15 s (8 atoms, 20 k-points) to 75 s (32 atoms, 5 k-points) on 16 vCPUs (AMD EPYC), summing to 3.0 min.", "Together these used 8.4 vCPU-hours.", "These runs were for 8 cuts of its faces together."]}}